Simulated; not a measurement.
{"formula": "Y10Ga3Si3", "space_group": "P-62m", "property": "magnetic moments under pressure", "method": {"name": "r²SCAN, from cells of slightly less and more volume with the shape and atoms relaxed, at 0 K", "program": "dft", "known_error": "In our tests of r²SCAN on three strongly magnetic metals, the net moment's fall with pressure was within 12% of the measured one in two of them, but three times too small in YFe₂, and in 29 crystals whose d ln m/d ln V was 1 or more, another meta-GGA found no magnetic order in half, and typically differed by a factor of two in the rest."}, "caution": "Some of these results are doubtful; see the notes after them.", "structure": {"cell": {"a": 8.502, "c": 6.554}, "sites": [["Y", "3f", 0.2442, 0, 0], ["Y", "3g", 0.7541, 0, 0.5], ["Y", "4h", "1/3", "2/3", 0.2482], ["Ga", "3f", 0.6014, 0, 0], ["Si", "3g", 0.395, 0, 0.5]], "relaxed_in": "r²SCAN", "starting_structure": "a calculated one, made by putting other elements into a structure from the Materials Project or the Crystallography Open Database and relaxing it with the learned potential PET-OMat"}, "values": {"log_moment_slope_with_log_volume": null, "hydrostatic_bulk_modulus_GPa": 66.7}, "ground_state": {"method": "r²SCAN", "program": "dft", "energy_above_hull_meV_per_atom": 10, "magnetic_order": "ferrimagnetic", "kind_of_order_is_decided_in_this_method": false}, "notes_on_the_results": {"notes": ["With 2% less and more volume (steps of 0.02 in ln V), and the shape and atoms relaxed, in the same magnetic order, the pressure changes by +1.38 and −1.28 GPa, which is a bulk modulus of 66.7 GPa. Each 1% of volume changes a by 0.27% and c by 0.47%.", "The integral of the spin density's size, which is 0.06 μB per atom, changes by −0.69% when squeezed and by +1.53% when stretched. Those make no single slope, as where the spin state changes. The squeezed side alone gives a d ln m/d ln V of 0.34 and the stretched side 0.77, and neither counts as a result.", "Its elastic constants didn't settle whether the structure is mechanically stable, and these results are for it with its symmetry kept.", "The remaining notes are on the crystal's structure and ground state.", "The magnetic order is undecided, since the lowest states are too close to rank with confidence. DFT often gives a metal weak moments that the real one lacks, so this one's may not be real."]}, "run_times": {"this_property": ["r²SCAN relaxation in a fixed cell, 5 runs (16 atoms, 288 k-points, spin-polarised): from 52 s (1 step) to 2.4 min (3 steps) on 16 vCPUs (AMD EPYC), summing to 8.2 min."]}}